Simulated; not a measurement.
{"material": "amorphous Ga₀.₆Al₀.₄O₁.₅ on monolayer MoTe₂", "family": "amorphous insulators on monolayer channels", "design": {"channel": "MoTe2", "host": "Ga", "guest": "Al", "share": 0.4, "nitrogen": 0}, "what": "one periodic stack of amorphous Ga₀.₆Al₀.₄O₁.₅ and monolayer MoTe₂, with two interfaces", "formula": "Al27Ga41Mo12H8O106Te24", "method": "A stack is periodic, with one perfect trigonal prismatic sheet of 12 formula units between the two faces of a film of the insulator. The film was melted and quenched alone by the learned potential PET-MAD, with every mass set to 25 u, and four hydrogens on each face, which extra anions balance (two H₂O in an oxide). Restraints kept it within 21 Å, the anions apart, and each hydrogen on an anion near its face. That potential, with D3's dispersion, laid the sheet on the film and set the stack's height. Then r²SCAN+rVV10 relaxed its atoms for up to about eight steps at Γ, and r²SCAN at one other k-point lined up the sheet and the film's middle by the potentials at their atoms. The insulator's edges are medians over 6 cells of the glass alone, which PET-MAD quenched and r²SCAN relaxed. They are from PBE0 with 1/ε∞ of exact exchange, in one snapshot of PET-MAD's zero-point and 300 K vibrations. The sheet is cut from the 2H crystal, as r²SCAN+rVV10 relaxes that. Its edges are the free sheet's in HSE06, each moved as spin–orbit coupling moves r²SCAN's. The code is our DFT code, but for the crystal, the spin–orbit shifts and the glass's ε∞, which are VASP's.", "check_against_measurements": {"summary": "This method failed its check, against 20 barriers for holes by photoemission on MoS₂ and WS₂ of one or more layers. A change of insulator was 1.31 eV off (root mean square), where 0.5 was allowed and predicting no change gives 1.28. The values were 1.0 eV off, and the worst, one each of TiO₂ and ZnO, 2.5 eV. Three changes of channel on silica were 0.95 eV off, against 0.57. Six conduction edges by internal photoemission were from 0.4 eV too low to 1.4 eV too high. These figures are from before hydrogen was tethered to the anions in the melt. The channel's gap, which the barrier for electrons subtracts, is unchecked, as are the density, the permittivity and the bonds.", "properties": {}}, "caveats": ["The barriers rest on the dipoles of the film's faces, which the potential and the assumed amount of hydrogen set, and the standard errors leave that out. The potential feels no long-range field, and nothing keeps a film unpolarised. So a stack's barriers are for the film's middle, between faces whose own can differ by 2 eV. An insulator that is grown on a sheet may meet it quite differently, and its screening of the sheet's gap isn't included.", "A stack has a gap if r²SCAN gives it over 0.3 eV at its one k-point. The others are averaged in, and the mean is unsound if they are the majority.", "By our own rule, a cell is partly crystallised if its cations' strongest Bragg peak is over half a perfect crystal's. Glassy ones have 0.15 to 0.4 of it, and some lie between.", "The hybrid's gaps of these glasses can miss those of real films by about 2 eV either way. Silica's is 9.9 eV against a measured 8.9 (Afanas'ev and Stesmans, 2000).", "The quick quench leaves defects in some films, such as molecules of water, or silicon with under four anions."], "this_stack": {"electron_barrier_ev": 0.531, "hole_barrier_ev": 3.48, "r2scan_gap_at_one_k_point_ev": 1.528}, "mean_of_all_stacks": {"electron_barrier_ev": 0.265, "hole_barrier_ev": 3.745, "percent_with_a_gap": 100.0}, "partly_crystallised": false, "strongest_bragg_peak_of_the_cations": 0.151, "closest_pair_across_without_hydrogen": {"atoms": "Te–O", "angstrom": 3.08}, "hydrogens_on_no_anion": 0, "oxygens_with_two_or_more_hydrogens": 1, "quench_ps": 14.4, "structure_from_learned_potential": {"lattice_angstrom": [[12.271, 0.0, 0.0], [-6.135, 10.627, 0.0], [0.0, 0.0, 26.537]], "sites_fractional": [["Mo", 0.1618, 0.6571, 0.07], ["Te", 0.828, 0.3239, 0.0026], ["Te", 0.8283, 0.3241, 0.1374], ["Mo", 0.3288, 0.9907, 0.0697], ["Te", 0.995, 0.6568, 0.0022], ["Te", 0.9948, 0.6567, 0.1377], ["Mo", 0.1612, 0.1559, 0.07], ["Te", 0.8289, 0.8243, 0.0023], ["Te", 0.8276, 0.8228, 0.1378], ["Mo", 0.3286, 0.4914, 0.0695], ["Te", 0.9948, 0.1554, 0.0032], ["Te", 0.995, 0.1571, 0.1376], ["Mo", 0.4951, 0.8248, 0.0692], ["Te", 0.1612, 0.4901, 0.002], ["Te", 0.1628, 0.491, 0.1375], ["Mo", 0.4953, 0.3237, 0.0692], ["Te", 0.1615, 0.9898, 0.0022], ["Te", 0.1621, 0.9901, 0.1377], ["Mo", 0.6613, 0.6574, 0.0694], ["Te", 0.3275, 0.3231, 0.0021], ["Te", 0.3284, 0.3235, 0.1364], ["Mo", 0.8278, 0.9899, 0.0704], ["Te", 0.4947, 0.6574, 0.0016], ["Te", 0.4953, 0.659, 0.1366], ["Mo", 0.6612, 0.1572, 0.07], ["Te", 0.3272, 0.8231, 0.0016], ["Te", 0.3291, 0.824, 0.1372], ["Mo", 0.8279, 0.4909, 0.07], ["Te", 0.4953, 0.1568, 0.0016], ["Te", 0.495, 0.1578, 0.1372], ["Mo", 0.9951, 0.8234, 0.0701], ["Te", 0.6619, 0.4905, 0.0018], ["Te", 0.6601, 0.4905, 0.1373], ["Mo", 0.9954, 0.324, 0.07], ["Te", 0.6629, 0.9916, 0.0019], ["Te", 0.6604, 0.9901, 0.1375], ["O", 0.3062, 0.2668, 0.4417], ["O", 0.7821, 0.888, 0.6302], ["O", 0.9297, 0.3142, 0.3914], ["Ga", 0.1679, 0.1071, 0.4379], ["O", 0.6096, 0.597, 0.6512], ["O", 0.3922, 0.7057, 0.6208], ["O", 0.0152, 0.9498, 0.7058], ["O", 0.1849, 0.0572, 0.3751], ["O", 0.2127, 0.0692, 0.2843], ["O", 0.3154, 0.9046, 0.3497], ["O", 0.2643, 0.6744, 0.4228], ["O", 0.9203, 0.5287, 0.574], ["Al", 0.2042, 0.5934, 0.816], ["Al", 0.2765, 0.947, 0.5067], ["Ga", 0.0696, 0.0432, 0.3245], ["O", 0.0561, 0.528, 0.4713], ["O", 0.9587, 0.1255, 0.671], ["O", 0.4163, 0.5502, 0.4325], ["O", 0.8782, 0.1093, 0.5411], ["Al", 0.6647, 0.5325, 0.4952], ["O", 0.8258, 0.3987, 0.855], ["O", 0.1542, 0.3782, 0.4106], ["O", 0.734, 0.4887, 0.6343], ["O", 0.2198, 0.0373, 0.6496], ["Ga", 0.5491, 0.26, 0.3248], ["Ga", 0.4241, 0.0014, 0.8123], ["Ga", 0.4819, 0.9691, 0.3273], ["Ga", 0.9645, 0.7803, 0.6938], ["Al", 0.5267, 0.0739, 0.5642], ["O", 0.6044, 0.0944, 0.4998], ["O", 0.7422, 0.6568, 0.371], ["Ga", 0.4665, 0.2972, 0.4302], ["O", 0.2818, 0.6918, 0.8747], ["O", 0.3648, 0.6968, 0.5057], ["Ga", 0.0887, 0.4865, 0.406], ["O", 0.1456, 0.49, 0.6611], ["O", 0.1561, 0.6495, 0.5601], ["Ga", 0.5099, 0.4911, 0.2919], ["O", 0.9244, 0.8807, 0.4283], ["Al", 0.3859, 0.8812, 0.6367], ["Al", 0.6888, 0.2853, 0.498], ["O", 0.6868, 0.1639, 0.8651], ["Ga", 0.6563, 0.1265, 0.6526], ["O", 0.9867, 0.3034, 0.9143], ["O", 0.2036, 0.2411, 0.6678], ["Ga", 0.7841, 0.3835, 0.605], ["O", 0.0495, 0.0405, 0.5974], ["O", 0.4309, 0.8979, 0.572], ["Ga", 0.581, 0.5953, 0.4056], ["O", 0.5201, 0.6099, 0.339], ["O", 0.3912, 0.5564, 0.7113], ["O", 0.7335, 0.6491, 0.5483], ["O", 0.8844, 0.1825, 0.8142], ["O", 0.8213, 0.9231, 0.7548], ["O", 0.2223, 0.7713, 0.6501], ["Al", 0.9163, 0.5102, 0.5063], ["O", 0.4722, 0.0592, 0.6443], ["O", 0.6904, 0.2547, 0.4301], ["Al", 0.4691, 0.7753, 0.5567], ["Ga", 0.7123, 0.104, 0.801], ["Ga", 0.436, 0.5345, 0.7798], ["Ga", 0.864, 0.2726, 0.8703], ["Al", 0.707, 0.7554, 0.7447], ["O", 0.5573, 0.9631, 0.7896], ["O", 0.4672, 0.1004, 0.2961], ["O", 0.0803, 0.6622, 0.8266], ["Al", 0.0201, 0.2856, 0.7741], ["O", 0.0852, 0.3033, 0.5935], ["O", 0.4367, 0.5121, 0.2372], ["O", 0.276, 0.2147, 0.5628], ["O", 0.3539, 0.1834, 0.7323], ["Al", 0.5566, 0.8979, 0.7289], ["O", 0.2765, 0.8921, 0.78], ["Ga", 0.5737, 0.4275, 0.6579], ["O", 0.6315, 0.2642, 0.5657], ["Al", 0.4046, 0.6847, 0.4425], ["O", 0.959, 0.6845, 0.504], ["O", 0.0745, 0.154, 0.771], ["Ga", 0.2605, 0.8285, 0.413], ["Ga", 0.4552, 0.2608, 0.5518], ["Ga", 0.3809, 0.1428, 0.6686], ["O", 0.7175, 0.359, 0.3327], ["O", 0.0197, 0.1523, 0.3409], ["O", 0.1693, 0.3717, 0.7441], ["O", 0.5902, 0.4575, 0.4272], ["O", 0.806, 0.6912, 0.7274], ["O", 0.1547, 0.9831, 0.4796], ["Ga", 0.8066, 0.9829, 0.6872], ["O", 0.8585, 0.3299, 0.5132], ["O", 0.8485, 0.4894, 0.7535], ["O", 0.7115, 0.2876, 0.6713], ["O", 0.7719, 0.0155, 0.4508], ["Ga", 0.2394, 0.7833, 0.7217], ["Ga", 0.1015, 0.8116, 0.7978], ["Ga", 0.944, 0.2794, 0.5558], ["O", 0.3755, 0.3617, 0.7842], ["O", 0.6123, 0.619, 0.7814], ["O", 0.726, 0.8884, 0.357], ["O", 0.1641, 0.8822, 0.5621], ["O", 0.6201, 0.8659, 0.5257], ["Ga", 0.032, 0.7146, 0.5707], ["Ga", 0.9473, 0.5076, 0.8102], ["Al", 0.8963, 0.9865, 0.466], ["O", 0.6617, 0.0687, 0.5905], ["Al", 0.6833, 0.7562, 0.5249], ["Al", 0.8058, 0.3395, 0.7254], ["O", 0.9363, 0.313, 0.7219], ["O", 0.4895, 0.1729, 0.8141], ["Ga", 0.1986, 0.0404, 0.5805], ["O", 0.0252, 0.8997, 0.8101], ["O", 0.656, 0.6694, 0.4676], ["O", 0.9371, 0.7438, 0.6258], ["O", 0.0559, 0.4366, 0.8134], ["O", 0.1968, 0.7939, 0.4809], ["Ga", 0.5566, 0.7716, 0.3348], ["Al", 0.0156, 0.6403, 0.3606], ["O", 0.3797, 0.979, 0.4509], ["O", 0.7075, 0.2386, 0.772], ["Al", 0.2337, 0.5189, 0.717], ["Al", 0.9888, 0.9864, 0.7688], ["Al", 0.6615, 0.2857, 0.8299], ["Al", 0.2305, 0.305, 0.6032], ["Al", 0.0172, 0.232, 0.3937], ["O", 0.6793, 0.5325, 0.2776], ["Ga", 0.239, 0.2616, 0.7401], ["O", 0.2672, 0.4274, 0.5185], ["O", 0.7533, 0.455, 0.4939], ["O", 0.5129, 0.2329, 0.4826], ["O", 0.0297, 0.1328, 0.4454], ["Al", 0.2016, 0.6573, 0.4953], ["Ga", 0.7728, 0.5392, 0.3385], ["O", 0.3862, 0.9318, 0.8759], ["O", 0.0726, 0.7532, 0.7305], ["Ga", 0.313, 0.0548, 0.3386], ["O", 0.5169, 0.4284, 0.5288], ["O", 0.3632, 0.4568, 0.6129], ["Ga", 0.7108, 0.0364, 0.5203], ["O", 0.4619, 0.3428, 0.3215], ["Al", 0.4768, 0.2948, 0.7753], ["Ga", 0.8399, 0.8287, 0.3662], ["O", 0.8748, 0.5183, 0.3903], ["Ga", 0.4219, 0.5007, 0.547], ["O", 0.5789, 0.3992, 0.7243], ["O", 0.6227, 0.4035, 0.8144], ["O", 0.3368, 0.5704, 0.8173], ["O", 0.4592, 0.1737, 0.3858], ["Ga", 0.7636, 0.6447, 0.6139], ["Al", 0.0859, 0.0773, 0.6624], ["O", 0.4169, 0.8658, 0.7017], ["O", 0.5854, 0.0326, 0.3853], ["O", 0.0851, 0.7772, 0.3978], ["O", 0.6024, 0.79, 0.7137], ["Ga", 0.8882, 0.9842, 0.5805], ["Al", 0.6626, 0.9493, 0.4033], ["O", 0.0991, 0.5674, 0.3488], ["Ga", 0.0282, 0.8129, 0.4578], ["O", 0.3807, 0.0763, 0.5502], ["O", 0.8478, 0.8914, 0.5212], ["O", 0.4624, 0.283, 0.6269], ["Ga", 0.2085, 0.6251, 0.6194], ["O", 0.5313, 0.6657, 0.5614], ["O", 0.5281, 0.7962, 0.4069], ["O", 0.8824, 0.3031, 0.6161], ["Ga", 0.4671, 0.6127, 0.6483], ["Ga", 0.7067, 0.5272, 0.7628], ["O", 0.9337, 0.6587, 0.3084], ["Ga", 0.0061, 0.3025, 0.6581], ["O", 0.9479, 0.8814, 0.3135], ["Al", 0.8059, 0.3495, 0.3875], ["O", 0.2191, 0.6357, 0.7499], ["O", 0.5079, 0.8555, 0.2953], ["Al", 0.5334, 0.1091, 0.4355], ["Ga", 0.2797, 0.4004, 0.4531], ["O", 0.6885, 0.0367, 0.7013], ["H", 0.7305, 0.6081, 0.2585], ["H", 0.9465, 0.7456, 0.3047], ["H", 0.3673, 0.4323, 0.2268], ["H", 0.2091, 0.0367, 0.251], ["H", 0.4573, 0.9763, 0.898], ["H", 0.0616, 0.3298, 0.8944], ["H", 0.3174, 0.7872, 0.8766], ["H", 0.3545, 0.6795, 0.8733]]}, "structure_after_r2scan": {"lattice_angstrom": [[12.271, 0.0, 0.0], [-6.135, 10.627, 0.0], [0.0, 0.0, 26.537]], "sites_fractional": [["Mo", 0.1711, 0.6551, 0.0815], ["Te", 0.8385, 0.3229, 0.0144], ["Te", 0.8388, 0.3229, 0.149], ["Mo", 0.3395, 0.9904, 0.0811], ["Te", 0.0058, 0.6556, 0.0131], ["Te", 0.0053, 0.6556, 0.1496], ["Mo", 0.1702, 0.154, 0.0811], ["Te", 0.8392, 0.8235, 0.0136], ["Te", 0.8378, 0.8217, 0.1488], ["Mo", 0.34, 0.4914, 0.0816], ["Te", 0.0049, 0.1553, 0.0138], ["Te", 0.0053, 0.1557, 0.1494], ["Mo", 0.5066, 0.8241, 0.0808], ["Te", 0.1723, 0.4892, 0.0136], ["Te", 0.173, 0.4895, 0.1496], ["Mo", 0.5048, 0.3206, 0.0807], ["Te", 0.1715, 0.9883, 0.0133], ["Te", 0.172, 0.9883, 0.1485], ["Mo", 0.6709, 0.6569, 0.0806], ["Te", 0.3377, 0.3226, 0.0138], ["Te", 0.3375, 0.3208, 0.148], ["Mo", 0.8385, 0.9898, 0.0815], ["Te", 0.5048, 0.657, 0.0129], ["Te", 0.5067, 0.6593, 0.1489], ["Mo", 0.6707, 0.1558, 0.0814], ["Te", 0.3381, 0.8225, 0.0137], ["Te", 0.3393, 0.8232, 0.1487], ["Mo", 0.8399, 0.4907, 0.0813], ["Te", 0.5053, 0.1553, 0.0127], ["Te", 0.505, 0.1561, 0.1494], ["Mo", 0.0052, 0.8211, 0.0813], ["Te", 0.6721, 0.4893, 0.0133], ["Te", 0.6712, 0.4893, 0.1474], ["Mo", 0.0064, 0.3226, 0.0815], ["Te", 0.6728, 0.9907, 0.0132], ["Te", 0.6717, 0.9898, 0.1494], ["O", 0.305, 0.2677, 0.4387], ["O", 0.7811, 0.8879, 0.6273], ["O", 0.9279, 0.3151, 0.3883], ["Ga", 0.1669, 0.1079, 0.4351], ["O", 0.6084, 0.5982, 0.649], ["O", 0.3921, 0.707, 0.6181], ["O", 0.0143, 0.9512, 0.7028], ["O", 0.1835, 0.0551, 0.373], ["O", 0.2138, 0.0713, 0.2823], ["O", 0.3149, 0.904, 0.347], ["O", 0.262, 0.673, 0.4199], ["O", 0.9193, 0.5295, 0.5713], ["Al", 0.2039, 0.5944, 0.8141], ["Al", 0.2756, 0.9469, 0.5038], ["Ga", 0.071, 0.0457, 0.3217], ["O", 0.0545, 0.529, 0.4687], ["O", 0.9571, 0.1257, 0.6675], ["O", 0.4151, 0.5509, 0.4306], ["O", 0.8777, 0.1119, 0.5387], ["Al", 0.6638, 0.5342, 0.4928], ["O", 0.8255, 0.3996, 0.8524], ["O", 0.153, 0.3796, 0.4084], ["O", 0.732, 0.4897, 0.6309], ["O", 0.2192, 0.0384, 0.6466], ["Ga", 0.5467, 0.2587, 0.3236], ["Ga", 0.4244, 0.0025, 0.8107], ["Ga", 0.4811, 0.9693, 0.324], ["Ga", 0.9651, 0.7819, 0.6912], ["Al", 0.5258, 0.0753, 0.5617], ["O", 0.6037, 0.096, 0.4968], ["O", 0.742, 0.6579, 0.3693], ["Ga", 0.4656, 0.2986, 0.4261], ["O", 0.2772, 0.6896, 0.8731], ["O", 0.3636, 0.6986, 0.503], ["Ga", 0.088, 0.4882, 0.4033], ["O", 0.1449, 0.4921, 0.659], ["O", 0.1548, 0.6502, 0.5576], ["Ga", 0.4957, 0.485, 0.292], ["O", 0.9237, 0.8807, 0.4255], ["Al", 0.3853, 0.8833, 0.634], ["Al", 0.687, 0.2866, 0.4949], ["O", 0.6845, 0.1657, 0.8629], ["Ga", 0.6567, 0.128, 0.6498], ["O", 0.9716, 0.2954, 0.9187], ["O", 0.2023, 0.2419, 0.6652], ["Ga", 0.7826, 0.3846, 0.6023], ["O", 0.0484, 0.0405, 0.5945], ["O", 0.4303, 0.899, 0.5693], ["Ga", 0.5809, 0.5971, 0.4037], ["O", 0.5175, 0.6104, 0.3384], ["O", 0.3898, 0.5556, 0.7087], ["O", 0.7329, 0.6509, 0.5461], ["O", 0.8845, 0.1859, 0.8133], ["O", 0.8201, 0.9229, 0.7516], ["O", 0.2221, 0.773, 0.6475], ["Al", 0.9147, 0.5106, 0.5037], ["O", 0.4721, 0.061, 0.6407], ["O", 0.6887, 0.2567, 0.4268], ["Al", 0.4685, 0.7767, 0.554], ["Ga", 0.7123, 0.1063, 0.8001], ["Ga", 0.4359, 0.5354, 0.7773], ["Ga", 0.8619, 0.2739, 0.8705], ["Al", 0.7058, 0.7555, 0.7414], ["O", 0.558, 0.9658, 0.7871], ["O", 0.4662, 0.1011, 0.2938], ["O", 0.0804, 0.6633, 0.8234], ["Al", 0.019, 0.2879, 0.7726], ["O", 0.0845, 0.3048, 0.5912], ["O", 0.3993, 0.4909, 0.2427], ["O", 0.2748, 0.2156, 0.56], ["O", 0.3536, 0.1847, 0.7292], ["Al", 0.5564, 0.9001, 0.7266], ["O", 0.2773, 0.8937, 0.7775], ["Ga", 0.5724, 0.428, 0.655], ["O", 0.6304, 0.2651, 0.5626], ["Al", 0.4033, 0.6854, 0.4399], ["O", 0.9578, 0.6854, 0.5011], ["O", 0.0728, 0.1542, 0.7685], ["Ga", 0.2594, 0.8277, 0.4101], ["Ga", 0.454, 0.2618, 0.5484], ["Ga", 0.3803, 0.1441, 0.6655], ["O", 0.7156, 0.3602, 0.329], ["O", 0.0236, 0.1568, 0.3383], ["O", 0.1676, 0.3721, 0.7415], ["O", 0.5887, 0.4592, 0.4258], ["O", 0.8058, 0.6922, 0.7242], ["O", 0.1543, 0.9837, 0.4767], ["Ga", 0.8058, 0.9829, 0.6844], ["O", 0.857, 0.3309, 0.5106], ["O", 0.8475, 0.4898, 0.7511], ["O", 0.7105, 0.2885, 0.6689], ["O", 0.771, 0.0156, 0.4482], ["Ga", 0.2399, 0.785, 0.7193], ["Ga", 0.1024, 0.813, 0.7953], ["Ga", 0.9434, 0.2815, 0.5534], ["O", 0.3752, 0.3625, 0.7813], ["O", 0.6123, 0.6198, 0.7785], ["O", 0.7259, 0.8892, 0.3545], ["O", 0.1628, 0.8825, 0.5592], ["O", 0.62, 0.868, 0.5235], ["Ga", 0.0302, 0.7151, 0.568], ["Ga", 0.9471, 0.5085, 0.8081], ["Al", 0.8955, 0.9866, 0.4629], ["O", 0.6613, 0.0703, 0.5876], ["Al", 0.6832, 0.7582, 0.5226], ["Al", 0.8045, 0.3396, 0.7232], ["O", 0.9344, 0.3122, 0.7195], ["O", 0.4882, 0.1739, 0.8114], ["Ga", 0.1979, 0.041, 0.5775], ["O", 0.023, 0.8984, 0.8067], ["O", 0.6554, 0.6716, 0.4653], ["O", 0.9367, 0.7437, 0.6234], ["O", 0.0559, 0.4385, 0.8103], ["O", 0.1946, 0.7937, 0.4779], ["Ga", 0.5574, 0.7723, 0.3322], ["Al", 0.0131, 0.6397, 0.3568], ["O", 0.3797, 0.9777, 0.4484], ["O", 0.7062, 0.2389, 0.7696], ["Al", 0.233, 0.5199, 0.7149], ["Al", 0.9875, 0.9867, 0.766], ["Al", 0.6606, 0.2867, 0.8278], ["Al", 0.2296, 0.3063, 0.6005], ["Al", 0.0162, 0.2337, 0.391], ["O", 0.6674, 0.5419, 0.2775], ["Ga", 0.2375, 0.2625, 0.7376], ["O", 0.266, 0.4284, 0.5163], ["O", 0.752, 0.4563, 0.4914], ["O", 0.5113, 0.2349, 0.4797], ["O", 0.0285, 0.1333, 0.4425], ["Al", 0.2001, 0.6578, 0.493], ["Ga", 0.7686, 0.5408, 0.3346], ["O", 0.3801, 0.9287, 0.8731], ["O", 0.0732, 0.755, 0.7278], ["Ga", 0.3113, 0.0533, 0.3361], ["O", 0.5171, 0.4307, 0.527], ["O", 0.3627, 0.4576, 0.6104], ["Ga", 0.7106, 0.0386, 0.5175], ["O", 0.4619, 0.3445, 0.326], ["Al", 0.4762, 0.2953, 0.7725], ["Ga", 0.8399, 0.8291, 0.3629], ["O", 0.8727, 0.5192, 0.3867], ["Ga", 0.4213, 0.5021, 0.5445], ["O", 0.5784, 0.4001, 0.7214], ["O", 0.6222, 0.4042, 0.8113], ["O", 0.3369, 0.5717, 0.8144], ["O", 0.457, 0.1708, 0.3839], ["Ga", 0.7625, 0.6471, 0.6118], ["Al", 0.0852, 0.0781, 0.6594], ["O", 0.4173, 0.8689, 0.6989], ["O", 0.5848, 0.0335, 0.3822], ["O", 0.0837, 0.7764, 0.3943], ["O", 0.6009, 0.7909, 0.7111], ["Ga", 0.8876, 0.9867, 0.5778], ["Al", 0.6618, 0.9501, 0.4005], ["O", 0.0968, 0.5665, 0.3454], ["Ga", 0.0276, 0.8132, 0.4546], ["O", 0.3793, 0.0766, 0.5472], ["O", 0.8473, 0.8933, 0.5185], ["O", 0.4615, 0.2837, 0.6238], ["Ga", 0.2084, 0.6269, 0.617], ["O", 0.5304, 0.6671, 0.5588], ["O", 0.5267, 0.7977, 0.4044], ["O", 0.882, 0.3051, 0.6136], ["Ga", 0.4657, 0.613, 0.6459], ["Ga", 0.7063, 0.5278, 0.76], ["O", 0.9297, 0.6564, 0.3046], ["Ga", 0.0053, 0.3032, 0.6558], ["O", 0.9496, 0.884, 0.3112], ["Al", 0.8046, 0.3512, 0.3841], ["O", 0.2211, 0.6381, 0.7477], ["O", 0.508, 0.8556, 0.2929], ["Al", 0.5323, 0.1093, 0.4327], ["Ga", 0.2785, 0.401, 0.4509], ["O", 0.6881, 0.0369, 0.698], ["H", 0.694, 0.5354, 0.2437], ["H", 0.9425, 0.7423, 0.299], ["H", 0.3184, 0.476, 0.2546], ["H", 0.2106, 0.0431, 0.248], ["H", 0.4391, 0.9752, 0.8994], ["H", 0.0318, 0.2728, 0.9062], ["H", 0.3121, 0.785, 0.8755], ["H", 0.3492, 0.6769, 0.8754]]}, "definitions": "The barrier for holes is the channel's valence edge less the insulator's, and that for electrons is the insulator's conduction edge less the channel's. By our own rule, the glass's valence edge passes over one filled level for every 20 anions, which in oxides usually puts it 0.2 to 0.7 eV under the highest, and with nitrogen can put it further. Its conduction edge passes over up to as many empty levels that are spread over fewer than ten atoms.", "run_times": ["r²SCAN and HSE06 on the channel in our DFT code, 2 runs (3 to 12 atoms): 17 to 235 s each on 16 vCPUs (AMD EPYC, Intel Xeon).", "melt, quench and vibrations of the glass with PET-MAD, 6 runs (125 atoms): 1,431 to 3,516 s each on 4 vCPUs (AMD EPYC, Intel Xeon).", "r²SCAN relaxation of the glass in our DFT code, 6 runs (125 atoms): 185 to 654 s each on 16 vCPUs (AMD EPYC, Intel Xeon).", "levels of the glass in our DFT code, once with HSE06 and twice with dielectric-dependent PBE0, 6 runs (125 atoms): 289 to 630 s each on 16 vCPUs (AMD EPYC, Intel Xeon).", "melt and quench of the film with PET-MAD, 16 runs (182 atoms): 1,512 to 4,133 s each on 4 vCPUs (AMD EPYC, Intel Xeon).", "relaxation of the sheet on the film with PET-MAD and D3, 16 runs (218 atoms): 268 to 1,009 s each on 4 vCPUs (AMD EPYC, Intel Xeon).", "r²SCAN+rVV10 relaxation of the stack in our DFT code, 16 runs (218 atoms): 98 to 189 s each on 16 vCPUs (AMD EPYC, Intel Xeon)."]}